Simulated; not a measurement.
{"formula": "RbKSe2", "space_group": "P-62m", "property": "effective masses", "method": {"name": "r²SCAN+rVV10 without spin–orbit coupling or phonons, as the bare bands' conductivity masses, averaged over each edge's carriers at 300 K", "program": "The DFT code and BoltzTraP2 26.3.1", "known_error": "In our tests against HSE06 with spin–orbit coupling, r²SCAN's mean masses were 8% off for the electrons of 12 semiconductors and 13% off for the holes of nine, which were mostly too light."}, "notes": ["A carrier's mass is the harmonic mean over directions.", "The distance to the next band is the least at one k-point, among the states within 0.1 eV of the edge.", "Spin–orbit coupling splits a degenerate valence top, and can make the holes' density-of-states mass lighter."], "caution": "The crystal's structure or ground state is in some doubt; see the notes after the results.", "values": {"electron_mass_mₑ": 0.38, "electron_masses_by_direction_mₑ": {"in the ab plane": 2.9, "along c": 0.14}, "electron_density_of_states_mass_mₑ": 0.93, "effective_density_of_conduction_states_at_300_K_per_cm3": 2.3e+19, "conduction_bottom_at": "A", "distance_to_the_next_conduction_band_eV": 0.15, "hole_mass_mₑ": 2.0, "hole_masses_by_direction_mₑ": {"in the ab plane": 5.3, "along c": 0.89}, "hole_density_of_states_mass_mₑ": 3.9, "effective_density_of_valence_states_at_300_K_per_cm3": 1.9e+20, "valence_top_at": "Γ", "distance_to_the_next_valence_band_eV": 0.0}, "structure": {"cell": {"a": 9.135, "c": 5.992}, "sites": [["Rb", "3f", 0.3149, 0, 0], ["K", "3g", 0.6517, 0, 0.5], ["Se", "2e", 0, 0, 0.3003], ["Se", "4h", "1/3", "2/3", 0.2031]], "relaxed_in": "r²SCAN+rVV10", "starting_structure": "a calculated one from the Open Quantum Materials Database"}, "ground_state": {"method": "r²SCAN+rVV10", "program": "dft", "energy_above_hull_meV_per_atom": 22, "magnetic_order": "none"}, "notes_on_the_results": {"notes": ["Two bands meet at the valence top, to within 5 meV.", "The remaining notes are on the crystal's structure and ground state.", "Another structure of this formula, one from OQMD in space group P-62m too but with its atoms arranged differently, lies 15 meV per atom below the crystal.", "At its size, the gap in r²SCAN+rVV10 is typically 20 to 40% too narrow, by our tests, and can be under half the real one."]}, "run_times": {"this_property": ["r²SCAN+rVV10 single point with band energies (12 atoms, 36 k-points, bands at 20 k-points): 34 s on 4 vCPUs (Intel Xeon).", "r²SCAN+rVV10 single point with band energies, 5 runs (12 atoms, 36 k-points): from 12 s (bands at 241 k-points) to 92 s (bands at 228 k-points) on 16 vCPUs, summing to 4.0 min.", "BoltzTraP2, band interpolation and Boltzmann transport (12 atoms, 9 bands, 572 irreducible k-points): 24 s on 4 vCPUs (Intel Xeon).", "Together these used 68 vCPU-minutes."]}}